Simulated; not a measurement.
{"series": "Pt adatoms on Si(111), with different endings", "what_changes": "the surface's ending", "about": "These values are gathered from the members' own records, and the series may have further members that aren't given here. A pair of members is compared in the methods that have both. The methods disagree on it if two put it in opposite orders, each by more than any stated margin, and it's otherwise too close to tell if one is within that margin. Signs are counted likewise. A percentage is null where the mean size is within the margin. Agreement between methods doesn't show that they're right.", "quantities": [{"quantity": "adsorption energy, in eV", "methods_and_checks": ["Plane-wave PAW in the DFT code. Sites and paths were searched on a learned potential that was corrected to each member's first method, and were converged in every semilocal one, while any hybrid's values are single points. An adsorption energy is from the clean slab and the free atom, and is negative where the atom binds. Against 26 measured adsorption energies of metal atoms, nearly all on metals, r²SCAN+rVV10's median error is 26% (0.53 eV; always guessing the measured median gives 15%), and it binds too strongly in 21. That misses our mark of 10%."], "members": [{"member": "Si(111), with one Cl on each top Si atom", "note": "Its own record lists a doubt, and the adatom is only metastable on the surface.", "r²SCAN+rVV10": -4.919, "rev-vdW-DF2": -4.555, "PBEsol": -5.495, "HSE06+D3(BJ)": -4.649}, {"member": "Si(111), with one F on each top Si atom", "note": "Its own record lists a doubt, and the adatom is only metastable on the surface.", "r²SCAN+rVV10": -5.064, "rev-vdW-DF2": -4.677, "PBEsol": -5.603, "HSE06+D3(BJ)": -4.704}, {"member": "Si(111), with one H on each top Si atom", "note": "Its own record lists a doubt. The search's lowest site opens no bond of the surface's caps. A separate start, with the atom inside one of the surface's bonds to H, ended with one Si–H bond open, 0.28 eV higher in r²SCAN+rVV10. That is only a local minimum, and other such structures, which can be far lower, weren't sought.", "r²SCAN+rVV10": -4.919, "rev-vdW-DF2": -4.594, "PBEsol": -5.52, "HSE06+D3(BJ)": -4.627}], "agreement": {"margin": 0.02, "all methods": {"on_each_member's_sign": {"agree": 3, "disagree": 0}, "on_each_pair's_order": {"agree": 2, "disagree": 1}}, "rev-vdW-DF2 against r²SCAN+rVV10": {"on_each_member's_sign": {"agree": 3, "disagree": 0}, "on_each_pair's_order": {"agree": 2, "disagree": 0, "too_close_to_tell": 1}, "mean_difference": 0.359, "mean_absolute_difference_as_percent_of_the_mean_size": 7.2, "mean_absolute_difference_in_changes_between_members_as_percent_of_their_mean_size": 42.8}, "PBEsol against r²SCAN+rVV10": {"on_each_member's_sign": {"agree": 3, "disagree": 0}, "on_each_pair's_order": {"agree": 2, "disagree": 0, "too_close_to_tell": 1}, "mean_difference": -0.572, "mean_absolute_difference_as_percent_of_the_mean_size": 11.5, "mean_absolute_difference_in_changes_between_members_as_percent_of_their_mean_size": 42.8}, "HSE06+D3(BJ) against r²SCAN+rVV10": {"on_each_member's_sign": {"agree": 3, "disagree": 0}, "on_each_pair's_order": {"agree": 2, "disagree": 0, "too_close_to_tell": 1}, "mean_difference": 0.307, "mean_absolute_difference_as_percent_of_the_mean_size": 6.2, "mean_absolute_difference_in_changes_between_members_as_percent_of_their_mean_size": 62.1}}}, {"quantity": "barrier for hopping, in the easiest direction, in eV", "methods_and_checks": ["Plane-wave PAW in the DFT code. Sites and paths were searched on a learned potential that was corrected to each member's first method, and were converged in every semilocal one, while any hybrid's values are single points. A barrier for hopping is the highest saddle on the lowest route that was found from the adatom's lowest site to a copy of it, less that site's energy. On flat faces, mostly of metals, r²SCAN+rVV10's barriers have a median error of 26% against 87 measurements, which misses our mark of 20%. Only 9 of them weren't on metals."], "members": [{"member": "Si(111), with one F on each top Si atom", "note": "Its own record lists a doubt, and the adatom is only metastable on the surface.", "r²SCAN+rVV10": 0.546, "rev-vdW-DF2": 0.42, "PBEsol": 0.318, "HSE06": 0.536}, {"member": "Si(111), with one H on each top Si atom", "note": "Its own record lists a doubt. The search's lowest site opens no bond of the surface's caps. A separate start, with the atom inside one of the surface's bonds to H, ended with one Si–H bond open, 0.28 eV higher in r²SCAN+rVV10. That is only a local minimum, and other such structures, which can be far lower, weren't sought.", "r²SCAN+rVV10": 0.475, "rev-vdW-DF2": 0.394, "PBEsol": 0.283, "HSE06": 0.515}], "agreement": {"margin": 0.02, "all methods": {"on_each_member's_sign": {"agree": 2, "disagree": 0}, "on_each_pair's_order": {"agree": 1, "disagree": 0}}, "rev-vdW-DF2 against r²SCAN+rVV10": {"on_each_member's_sign": {"agree": 2, "disagree": 0}, "on_each_pair's_order": {"agree": 1, "disagree": 0}, "mean_difference": -0.104, "mean_absolute_difference_as_percent_of_the_mean_size": 20.3, "mean_absolute_difference_in_changes_between_members_as_percent_of_their_mean_size": 63.4}, "PBEsol against r²SCAN+rVV10": {"on_each_member's_sign": {"agree": 2, "disagree": 0}, "on_each_pair's_order": {"agree": 1, "disagree": 0}, "mean_difference": -0.21, "mean_absolute_difference_as_percent_of_the_mean_size": 41.1, "mean_absolute_difference_in_changes_between_members_as_percent_of_their_mean_size": 50.7}, "HSE06 against r²SCAN+rVV10": {"on_each_member's_sign": {"agree": 2, "disagree": 0}, "on_each_pair's_order": {"agree": 1, "disagree": 0}, "mean_difference": 0.015, "mean_absolute_difference_as_percent_of_the_mean_size": 4.9, "mean_absolute_difference_in_changes_between_members_as_percent_of_their_mean_size": 70.4}}}]}